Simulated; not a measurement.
{"formula": "Mn2AuC", "space_group": "P6_3/mmc", "property": "magnetic ground state among collinear orders", "method": {"name": "r²SCAN", "program": "dft", "known_error": "On metals of V to Ni other than oxides and halides in our tests, it told rightly whether a magnet has a net moment or is an antiferromagnet in 82 of 96, made strong magnets' net moments 14% too large on average, and gave moments to 13 of 22 that have no magnetic order. Its competing phases and elements may have used any of our builds. Put on one zero, their energies agreed within 0.13 meV per atom in nine of ten, but about one magnetic run in fifty ended in another state."}, "notes": ["The moments are spins alone, and a site's is that within a sphere whose radius is about 0.4 of its atom's shortest bond.", "The values with spin–orbit coupling rest on a further run, with no atom moved and the spins started along c. All the others leave it out.", "Plain r²SCAN's moments in the antiferromagnetic metals that we tested were about right where the measured ones are large, but 1 to 2 μB too high where those are about 2 μB or less. Plain r²SCAN also gives moments, small or large, to many metals that have no magnetic order."], "caution": "Some of these results are doubtful; see the notes after them.", "values": {"magnetic_order": "antiferromagnetic", "kind_of_order_is_decided_in_this_method": true, "net_moment_μB_per_formula_unit": 0.0, "site_moments_μB": {"Mn": [2.75, -2.75], "C": [0.32, -0.32]}, "with_spin_orbit": {"sizes_of_spin_moments_μB": {"Mn": 2.75, "C": 0.32}}, "without_it_on_the_same_k_points": {"sizes_of_spin_moments_μB": {"Mn": 2.75, "C": 0.32}}, "list_of_orders": [{"order": "the ground state's order (spins opposed in none of the Mn–Mn pairs at 2.73 Å and all at 4.41 Å)", "energy_meV_per_magnetic_atom": -5.4}, {"order": "parallel spins", "energy_meV_per_magnetic_atom": 0}, {"order": "spins opposed in 2/3 of the Mn–Mn pairs at 2.73 Å and none at 4.41 Å", "energy_meV_per_magnetic_atom": 45}, {"order": "spins opposed in half of the Mn–Mn pairs at 2.73 Å and half at 4.41 Å", "energy_meV_per_magnetic_atom": 64}, {"order": "spins opposed in all of the Mn–Mn pairs at 2.73 Å and none at 4.41 Å", "energy_meV_per_magnetic_atom": 127}]}, "structure": {"cell": {"a": 2.945, "c": 13.057}, "sites": [["Mn", "4f", "1/3", "2/3", 0.5813], ["Au", "2c", "1/3", "2/3", 0.25], ["C", "2a", 0, 0, 0]], "relaxed_in": "r²SCAN", "starting_structure": "a calculated one from the Open Quantum Materials Database"}, "ground_state": {"method": "r²SCAN", "program": "dft", "energy_above_hull_meV_per_atom": 153}, "notes_on_the_results": {"notes": ["By their coarse meshes of k-points, the list's energies can be several meV off.", "Spins are parallel out to 4.01 Å, and opposed in all of the Mn–Mn pairs at 4.40 Å and in none at 4.97 Å. The spins form (001) layers 2.1 to 4.4 Å apart, two up and two down.", "This is the lowest state found from 16 collinear starts. The list's distances and energies, per Mn, are from rougher runs with fewer k-points, on the structure relaxed from parallel spins. With the two compared states relaxed and with the full k-points, this state lies 6.8 meV per Mn below parallel spins. The list leaves out further states, from +88 up."]}}